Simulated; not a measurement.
{"formula": "KMgUBr6", "space_group": "P-31c", "property": "Bader charges", "method": {"name": "r²SCAN+U (U = 1 eV on uranium), with Bader's analysis of the density", "program": "our DFT code", "known_error": "In our tests on over 100 crystals, our DFT code's and VASP's mean charges of an element differed by 0.01 e in the median, and by about 0.3 e at most, in perchlorates, where our DFT code's match a calculation with all the electrons."}, "notes": ["A Bader charge is not an oxidation state: in a salt it's usually smaller, and in an alloy it also counts how the atoms share the space.", "Our own script averages the atoms' charges, and gives any maximum of the density on a bond between two like atoms of a non-metal or metalloid to those atoms.", "The values leave out spin–orbit coupling.", "The remaining notes are on the crystal's structure and ground state.", "The ground state's moments on uranium are the spins alone, without the orbital moments that spin–orbit coupling brings. The real moments on uranium, and their order, may be quite different, or they may vanish.", "In our tests on UO₂, CeO₂ and CeF₃, the gap in r²SCAN+U was about 1 to 3 eV too narrow (against the measured gaps in Chen and Kaltsoyannis, J. Phys. Chem. C 126, 11426, 2022; Lukens et al., Chemical Science, 2023; and Itoh et al., Journal of Luminescence, 2009).", "With spin–orbit coupling a gap in r²SCAN+U is usually too narrow, so it needn't be nearer the real one than the gap without.", "r²SCAN+U can choose the wrong magnetic order, or give one to a crystal that really has none."], "caution": "The crystal's structure or ground state is in some doubt; see the notes after the results.", "structure": {"cell": {"a": 7.286, "c": 14.119}, "sites": [["K", "2b", 0, 0, 0], ["Mg", "2c", "1/3", "2/3", 0.25], ["U", "2d", "2/3", "1/3", 0.25], ["Br", "12i", 0.0243, 0.3781, 0.1374]], "relaxed_in": "r²SCAN+U (U = 1 eV on uranium)", "starting_structure": "a calculated one from the Alexandria database"}, "values": {"mean_charges_e": {"K": 0.87, "Mg": 1.72, "U": 2.04, "Br": -0.77}, "mean_basin_volumes_Å3": {"K": 23.2, "Mg": 6.1, "U": 23.1, "Br": 43.5}}, "ground_state": {"method": "r²SCAN+U", "program": "our DFT code", "energy_above_hull_meV_per_atom": 33, "magnetic_order": "ferromagnetic", "kind_of_order_is_decided_in_this_method": false}, "notes_on_the_results": {"notes": ["The basins leave out 3% of the cell, where the density is under 0.001 electrons per bohr³.", "The remaining notes are on the crystal's structure and ground state.", "The magnetic order is undecided, since the lowest states are too close to rank with confidence. The spins lie 7.3 Å or more apart and hardly couple, so they would be paramagnetic at all but the lowest temperatures."]}, "run_times": {"this_property": ["Our DFT code, r²SCAN+U single point with Bader charges (18 atoms, 75 k-points, spin-polarised): 45 s on 16 vCPUs (Intel Xeon)."]}}